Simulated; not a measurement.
{"formula": "C16H17NO", "space_group": "P2_1", "property": "effective masses", "method": {"name": "r²SCAN+rVV10 without spin–orbit coupling or phonons, as the bare bands' conductivity masses, averaged over each edge's carriers at 300 K", "program": "The DFT code and BoltzTraP2 26.3.1"}, "notes": ["A carrier's mass is the harmonic mean over directions.", "The distance to the next band is the least at one k-point, among the states within 0.1 eV of the edge.", "Coordinates of k are in the reciprocal axes of the conventional cell.", "The remaining notes are on the crystal's structure and ground state.", "In a crystal of molecules, the gap in r²SCAN+rVV10 was typically 35 to 45% narrower than by G₀W₀ in our tests."], "values": {"electron_mass_mₑ": 6.2, "electron_masses_by_direction_mₑ": {"at 10° from the normal to the ab plane": 4.4, "at 10° from a": 7.5, "along b": 8.1}, "electron_density_of_states_mass_mₑ": 6.5, "effective_density_of_conduction_states_at_300_K_per_cm3": 4.2e+20, "conduction_bottom_at": "zone-boundary point k = (0.5, 0, −0.5)", "distance_to_the_next_conduction_band_eV": 0.0, "hole_mass_mₑ": 4.2, "hole_masses_by_direction_mₑ": {"along b": 2.3, "at 7° from [10−1]": 5.0, "along [101]": 13}, "hole_density_of_states_mass_mₑ": 4.1, "effective_density_of_valence_states_at_300_K_per_cm3": 2.1e+20, "valence_top_at": "Γ", "distance_to_the_next_valence_band_eV": 0.14}, "structure": {"cell": {"a": 7.674, "b": 10.094, "c": 8.378, "beta": 111.82}, "sites": [["C", "2a", -0.0132, 0, 0.259], ["C", "2a", 0.0837, 0.7321, 0.7464], ["C", "2a", 0.0901, 0.2545, 0.3822], ["C", "2a", 0.1371, 0.6043, 0.8077], ["C", "2a", 0.163, 0.0231, 0.3864], ["C", "2a", 0.2054, 0.6127, 0.4245], ["C", "2a", 0.2162, 0.1507, 0.4504], ["C", "2a", 0.2516, 0.1398, 0.9745], ["C", "2a", 0.2493, 0.6022, 0.2603], ["C", "2a", 0.2729, 0.1209, 0.8184], ["C", "2a", 0.3356, 0.2484, 0.0769], ["C", "2a", 0.379, 0.2086, 0.762], ["C", "2a", 0.4057, 0.184, 0.5926], ["C", "2a", 0.4409, 0.3359, 0.0214], ["C", "2a", 0.4533, 0.5703, 0.3789], ["C", "2a", 0.4638, 0.3162, 0.8661], ["H", "2a", 0.0531, 0.3999, 0.7879], ["H", "2a", 0.085, 0.5585, 0.43], ["H", "2a", 0.1289, 0.354, 0.4315], ["H", "2a", 0.18, 0.8138, 0.7982], ["H", "2a", 0.1679, 0.0712, 1.0159], ["H", "2a", 0.1808, 0.5188, 0.1778], ["H", "2a", 0.198, 0.7148, 0.4631], ["H", "2a", 0.2049, 0.0375, 0.7377], ["H", "2a", 0.2743, 0.5869, 0.9063], ["H", "2a", 0.2284, 0.6916, 0.1827], ["H", "2a", 0.2577, 0.9399, 0.4338], ["H", "2a", 0.318, 0.2651, 0.1979], ["H", "2a", 0.4249, 0.3797, 0.5478], ["H", "2a", 0.4655, 0.5996, 0.6331], ["H", "2a", 0.4533, 0.8853, 0.175], ["H", "2a", 0.5053, 0.4217, 0.0986], ["H", "2a", 0.5117, 0.4802, 0.3463], ["O", "2a", 0.4876, 0.2936, 0.5427], ["N", "2a", 0.3888, 0.5488, 0.5249]], "relaxed_in": "r²SCAN+rVV10", "starting_structure": "a measured one from the Crystallography Open Database"}, "ground_state": {"method": "r²SCAN+rVV10", "program": "dft", "energy_above_hull_meV_per_atom": 181, "magnetic_order": "none"}, "notes_on_the_results": {"notes": ["The remaining notes are on the crystal's structure and ground state.", "Its volume ends 8% smaller than in the measured structure from which it began. The calculation leaves out thermal and zero-point expansion."], "on_the_method": {"known_error": "We have no test on crystals of molecules or on bands as narrow as its electrons' and holes', whose masses depend strongly on the functional, and whose real carriers often hop as small polarons."}}, "run_times": {"this_property": ["r²SCAN+rVV10 single point with band energies, 7 runs (70 atoms, 20 k-points): from 14 s (bands at 1 k-point) to 3.8 min (bands at 244 k-points) on 16 vCPUs (Intel Xeon), summing to 16 min.", "BoltzTraP2, band interpolation and Boltzmann transport (70 atoms, 8 bands, 521 irreducible k-points): 15 s on 4 vCPUs (AMD EPYC).", "Together these used 4.2 vCPU-hours."]}}